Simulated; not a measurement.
{"formula": "NaGdCoWO6", "space_group": "P2_1", "property": "relaxed structure and formation energy", "method": {"name": "r²SCAN+U (U = 2.3 eV on Co and 3 eV on W)", "program": "dft", "known_error": "On oxides and halides with a U in our tests, it missed measured formation enthalpies by 0.03 eV per atom and volumes by 1% on average. Its competing phases and elements may have used any of our builds. Put on one zero, their energies agreed within 0.13 meV per atom in nine of ten, but about one magnetic run in fifty ended in another state."}, "notes": ["A learned potential took the relaxation's first steps, and DFT finished it. No distortion of lower symmetry was looked for, except any that an order of spins or orbitals brings, so the crystal may be unstable against one.", "The values with spin–orbit coupling rest on a further run, with no atom moved and the spins started along c. All the others leave it out.", "The hull is built from a list of measured and predicted phases of these elements, in the same method. Most of those were relaxed by a learned potential and then loosely by DFT, which in a few left the potential's cell as it was.", "The energies of the metals with a U, and of O₂, F₂ and Cl₂, each have a shift that is fitted to measured formation enthalpies.", "A label such as O1 counts that element's sites, in the structure's order.", "Our list of phases has no other structure of this formula, so none was compared.", "Its gap is called direct or indirect in the zone of the magnetic cell, which is twice as large as the crystal's primitive cell and folds its bands.", "The formation energy isn't corrected for spin–orbit coupling.", "In our tests on oxides, the gap in r²SCAN with a U missed measured ones by 0.5 eV on average, and was about as often too wide as too narrow.", "r²SCAN+U can choose the wrong magnetic order, or give one to a crystal that really has none."], "caution": "Some of these results are doubtful; see the notes after them.", "values": {"formation_energy_eV_per_atom": -2.512, "energy_above_hull_meV_per_atom": 0, "band_gap_eV": 2.89, "gap_is_direct": false, "least_direct_gap_eV": 2.93, "density_g_per_cm3": 7.39, "volume_Å3_per_atom": 11.66, "magnetic_order": "antiferromagnetic", "kind_of_order_is_decided_in_this_method": true, "net_moment_μB_per_formula_unit": 0.0, "band_gap_with_spin_orbit_eV": 2.82, "dimensions_of_bonding": 3, "is_polar": true, "nearest_neighbours_Å": {"W–O": 1.81, "Co–O": 2.07, "Gd–O": 2.29, "Na–O": 2.31}, "neighbours": {"Na": "8 O (4 at 2.31 to 2.43 and 4 at 2.79 to 2.85 Å) [2 more O at 3.13 to 3.19 Å]", "Gd": "8 O at 2.29 to 2.59 Å [1 more O at 3.20 Å]", "Co": "6 O at 2.07 to 2.15 Å [CoO₆ octahedron, angles 84 to 96°]", "W": "6 O at 1.81 to 2.10 Å [WO₆ octahedron, uneven bonds, angles 81 to 98°]", "O1 and O2": "1 W at 1.86 to 1.87 Å, 1 Co at 2.09 to 2.11 Å, 2 Na (1 at 2.33 to 2.36 and 1 at 2.79 to 2.81 Å) and 1 Gd at 2.57 to 2.59 Å", "O3": "1 Co at 2.09 Å, 1 W at 2.10 Å and 2 Gd at 2.29 and 2.35 Å", "O4": "1 W at 1.81 Å, 1 Co at 2.07 Å and 2 Na at 2.31 and 2.43 Å", "O5 and O6": "1 W at 1.96 to 1.99 Å, 1 Co at 2.09 to 2.15 Å, 2 Gd at 2.33 to 2.48 Å and 1 Na at 2.84 to 2.85 Å"}, "shortest_distances_of_other_pairs_Å": {"Na–W": 3.14, "Gd–Co": 3.15, "Na–Co": 3.2, "Gd–W": 3.21, "Co–W": 3.76, "Gd–Gd": 3.76, "Na–Na": 3.83, "Na–Gd": 3.94}, "lowest_mixture_of_other_formulas": [{"formula": "Gd2WO6", "space_group": "P2/c", "share_of_atoms": 0.45, "formation_energy_eV_per_atom": -3.247, "structure_is_by_analogy": true}, {"formula": "Na2WO4", "space_group": "Fd-3m", "share_of_atoms": 0.35, "formation_energy_eV_per_atom": -2.284, "structure_is_from": "the Materials Project"}, {"formula": "CoO", "space_group": "P6_3mc", "share_of_atoms": 0.2, "formation_energy_eV_per_atom": -1.233, "structure_is_from": "the Materials Project"}], "energy_above_that_mixture_meV_per_atom": -5}, "structure": {"cell": {"a": 5.388, "b": 5.543, "c": 7.811, "beta": 90.28}, "sites": [["Na", "2a", 0.2457, 0, 0.0008], ["Gd", "2a", 0.2637, 0.0968, 0.5004], ["Co", "2a", 0.2501, 0.5419, 0.7519], ["W", "2a", 0.2409, 0.5374, 0.2334], ["O", "2a", 0.0479, 0.2195, 0.7802], ["O", "2a", 0.074, 0.2422, 0.2137], ["O", "2a", 0.1504, 0.5061, 0.4938], ["O", "2a", 0.3313, 0.5689, 0.011], ["O", "2a", 0.4412, 0.8125, 0.312], ["O", "2a", 0.4698, 0.8403, 0.6905]], "relaxed_in": "r²SCAN+U (U = 2.3 eV on Co and 3 eV on W)", "before_relaxation": {"source": "a calculated one from the Open Quantum Materials Database", "space_group": "P2_1", "cell": {"a": 5.358, "b": 5.531, "c": 7.788, "beta": 90.22}, "sites": [["Na", "2a", 0.2443, 0, 0.0015], ["Gd", "2a", 0.2653, 0.1029, 0.5007], ["Co", "2a", 0.2511, 0.5449, 0.7518], ["W", "2a", 0.2403, 0.5408, 0.2337], ["O", "2a", 0.0534, 0.223, 0.7814], ["O", "2a", 0.0736, 0.2415, 0.2132], ["O", "2a", 0.1474, 0.5093, 0.4953], ["O", "2a", 0.3334, 0.5719, 0.0088], ["O", "2a", 0.4406, 0.8201, 0.3127], ["O", "2a", 0.4665, 0.8431, 0.6889]]}}, "notes_on_the_results": {"notes": ["Through its 8 O, Na shares faces with 1 Co and 1 W, edges with 2 Na, 2 Gd, 2 Co and 2 W, and corners with 2 Na, 4 Gd, 1 Co and 1 W. Through its 8 O, Gd shares faces with 1 Co and 1 W, edges with 2 Na, 2 Gd, 2 Co and 2 W, and corners with 4 Na, 2 Gd, 1 Co and 1 W. Through its 6 O, Co shares faces with 1 Na and 1 Gd, edges with 2 Na and 2 Gd, and corners with 1 Na, 1 Gd and 6 W. Through its 6 O, W shares faces with 1 Na and 1 Gd, edges with 2 Na and 2 Gd, and corners with 1 Na, 1 Gd and 6 Co.", "The formation energy is relative to bcc Na, ferromagnetic hcp Gd, Co's fitted energy, W's fitted energy and O₂'s fitted energy.", "The CoO in the mixture lies 4 meV per atom below its usual form, which is in space group Fm-3m (COD 1533087).", "Occupations of the d shells' natural orbitals, out of 1 for each spin, with U = 2.3 eV on Co and 3 eV on W: Co, majority 1.00 × 2, 0.99 × 3 and minority 0.99 × 2, 0.12, 0.11, 0.04; W, 0.40 × 2, 0.35, 0.34, 0.33 in both spins.", "The electrons with a U may settle in several states, and this is the lowest that a search found in this cell."]}, "run_times": {"relaxation_and_ground_state": ["The learned potential PET-OMat, first guess at the structure, which DFT may not use (20 atoms): 9 s on 4 vCPUs (Intel Xeon).", "r²SCAN+U single point, 9 runs (spin-polarised): from 28 s (20 atoms, 36 k-points, light settings) to 60 s (20 atoms, 36 k-points) on 4 vCPUs (AMD EPYC), summing to 6.8 min.", "r²SCAN+U single point, 20 runs (spin-polarised): from 11 s (20 atoms, 36 k-points, light settings) to 87 s (40 atoms, 96 k-points) on 16 vCPUs (AMD EPYC), summing to 10 min.", "r²SCAN+U search for the lowest filling of the orbitals, 2 runs (spin-polarised, light settings): 69 s (40 atoms, 9 k-points) and 7.0 min (20 atoms, 12 k-points) on 4 vCPUs (AMD EPYC).", "r²SCAN+U relaxation (20 atoms, 36 k-points, spin-polarised, 7 steps): 32 s on 16 vCPUs (AMD EPYC).", "r²SCAN+U single point with band energies, 3 runs (40 atoms, spin-polarised): from 29 s (18 k-points, bands at 12 k-points) to 2.6 min (96 k-points, bands at 72 k-points) on 16 vCPUs (AMD EPYC), summing to 4.8 min.", "r²SCAN+U+SOC single point with band energies (40 atoms, 18 k-points, bands at 12 k-points): 11 min on 16 vCPUs (AMD EPYC).", "Together these used 8.2 vCPU-hours."]}}